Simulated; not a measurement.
{"fragment": "BHF", "formula": "BHF", "face": "Rh(100)", "about": "Part of a network of reactions for the thermal atomic layer deposition of Rh on itself. The slab was cut from the crystal at rev-vdW-DF2's lattice (a = 3.811 Å), and is 7.6 Å thick, with its lowest 60% of atoms held. In rev-vdW-DF2 its surface energy is 14% above that of the lowest face that was tried, (111). In rev-vdW-DF2's tests of this slab with Cl, CO and an adatom, a finer k-mesh than the energies' moved an energy of adsorption by up to 0.01 eV (0.6%), a wider cell (where the site was the same) by 0.007 eV (0.4%), and more held layers by 0.02 eV (1.1%), where the percentages are of those energies' mean size.", "method": "Plane-wave PAW DFT. rev-vdW-DF2 made the structures and vibrations, from starts that learned potentials proposed, and r²SCAN+rVV10, optB88-vdW and RPBE are single points on those structures. optB88-vdW is close kin to rev-vdW-DF2, so their agreement shows little, and RPBE has no dispersion, so it binds large fragments too weakly. A star marks what is adsorbed. Each fragment is alone in its cell on a clean face, where a film that grows is crowded and rough. Energies are electronic, with no zero-point energy unless they say so. The slab is Rh80, with its lowest 48 atoms held, in a cell of 1.16 nm² by 22.5 Å, with a dipole correction. Its k-mesh is 2×2 shifted for structures and 3×3 for energies, which are extrapolated from a Gaussian smearing of 0.2 eV. Each energy had a search for lower electronic states. rev-vdW-DF2's also tested for a magnet, and the other methods have spin only where it found one. Free molecules and solids were relaxed in rev-vdW-DF2 too, in cells and meshes of their own, and each method has one cutoff for them and the slab. Atoms count as bonded within 1.22 times the sum of their covalent radii plus 0.1 Å, and hollows of different stacking aren't told apart. Wavenumbers are with the slab held still, so by the reduced mass the stretch of a bond to one of its atoms is too low, by up to about half where that atom is much the lighter.", "search": "The learned potential PET-MAD relaxed 40 starts, which were made by docking it at random sites. Another learned potential relaxed 96 more starts. DFT relaxed 4 of the proposed structures.", "known_errors": ["Against 9 binding energies of H, O and small molecules on Ru, Rh and Ir, derived from measurements, the mean absolute error was 0.33 eV (29% of the mean size) in rev-vdW-DF2, 0.49 (43%) in r²SCAN+rVV10, 0.33 (29%) in optB88-vdW and 0.29 (25%) in RPBE. In rev-vdW-DF2, all of them were too strong. RPBE's error is mostly that of NH₃ and two alkanes, which it binds too weakly or not at all. In rev-vdW-DF2, 7 differences between them of over 0.2 eV (0.61 on average) were 25% off, and 100% had the right sign. So rev-vdW-DF2 missed our pass mark (0.2 eV and 25%, with differences under 50% off and 85% right in sign). Trends between faces are barely tested. No measured case had a halogen, a precursor or a large ligand, or was on Mo or a compound.", "A random 75 early fragments were searched again, about three times as hard and from another seed. In rev-vdW-DF2 that found a state over 0.1 eV lower (3% of a mean formation energy) in 6 of them, by at most 0.8 eV. The larger ones among them had had about 50 to 65 starts on PET-MAD, where later ones have 112."], "first_starts_that_became_something_else_on_PET-MAD": {"BF* + H*": 40}, "formation_energy_eV": {"reaction": "BH3(g) + HF(g) → BHF* + 1.5 H2(g)", "rev-vdW-DF2": -2.42, "r²SCAN+rVV10": -2.6, "optB88-vdW": -2.4, "RPBE": -1.86, "range": "0.74 eV, 32% of their mean size (0.20 eV without RPBE)", "signs": "agree"}, "in_rev-vdW-DF2": {"bonded": "B to 2 Rh", "bonds_to_the_slab_Å": {"B1–Rh(s)": [2.16, 2.17]}, "own_bonds_Å": {"B1–H2": 1.23, "B1–F3": 1.35}, "bader_charge_e": 0.02, "bader_charges_e": {"B1": 1.38, "H2": -0.53, "F3": -0.83}, "work_function_eV": {"clean": 5.37, "with_it": 5.54}, "d_band_centre_of_the_bonded_atoms_when_clean_eV": -1.69, "largest_move_of_a_slab_atom_Å": 0.05, "wavenumbers_cm-1": "32 58 185 194 332 393 923 1095 2332", "structure_Å": "B1 0.00 0.00 1.75; H2 -1.06 0.00 2.36; F3 1.13 0.00 2.49; Rh(s) -0.18 1.32 0.04; Rh(s) -0.18 -1.31 0.04"}, "doubts": ["Some of these results are doubtful; see the notes after them."], "notes_on_the_results": {"doubts": ["In DFT 3 of its 4 starts didn't stay whole, and the lowest of those became BF* + H*, so this minimum may be a high and short-lived one, whose energy is no guide to how strongly the face binds it."]}, "run_times": ["a search for a fragment's poses with the learned potential PET-MAD (83 atoms): 134 s on 16 vCPUs (Intel Xeon).", "relaxations with a learned potential, and not DFT (83 atoms): 11 s on one shared H100.", "rev-vdW-DF2 relaxation of a slab, 5 runs (80 to 83 atoms): 67 to 444 s each on 16 vCPUs (AMD EPYC, Intel Xeon).", "rev-vdW-DF2 single point on a slab, with a search for lower electronic states, 3 runs (80 to 83 atoms): 26 to 531 s each on 16 vCPUs (AMD EPYC).", "r²SCAN+rVV10 single point on a slab, with a search for lower electronic states, 2 runs (80 to 83 atoms): 297 to 309 s each on 16 vCPUs (Intel Xeon).", "optB88-vdW single point on a slab, with a search for lower electronic states, 2 runs (80 to 83 atoms): 98 s each on 16 vCPUs (AMD EPYC, Intel Xeon).", "RPBE single point on a slab, with a search for lower electronic states, 2 runs (80 to 83 atoms): 41 to 140 s each on 16 vCPUs (Intel Xeon).", "rev-vdW-DF2 force constants of an adsorbate by finite differences in the DFT code (83 atoms): 591 s on 16 vCPUs (Intel Xeon)."]}